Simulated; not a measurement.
{"series": "Guests put into the same voids of amorphous Cu₅₀Ta₅₀, in which only the guest changes", "guest": "Li", "host": "amorphous Cu₅₀Ta₅₀", "what": "One extra Li atom, put in turn into each cell's roomiest void and the roomiest that lies 4.5 Å or more from that, and the lowest way that was found out of the place in which it comes to rest. That can be the site of a host atom, which it has pushed away. These are single hops, often uphill or with neighbours moving too, and not a path across the film.", "method": "Plane-wave PAW DFT in our DFT code, in neutral cells at the host's own lattice, with a Gaussian smearing of 0.1 eV and no vibrational terms. r²SCAN relaxed the atoms to about 0.025 eV/Å, and ran climbing-image elastic bands to 0.06, at the one k-point (¼, ¼, ¼) and without the program's default test that a top has only one unstable direction. Its energies are single points with a search for lower electronic states, on a shifted 2×2×2 mesh, with a smooth cutoff centred on 510 eV, and are extrapolated to no smearing. PBEsol and RPBE have the same structures, scaled to the host's volume in that functional, with no relaxation or search of their own, so a very low barrier can come out negative. They start from r²SCAN's state, or for a foreign guest from V to Ni afresh, with a moment on it.", "search": "The learned potential PET-MAD-S 1.6 let the guest fall, up to six times, to any lower state that it found within 2 Å or behind a barrier under 0.3 eV. It then pulled it in up to 16 directions until it rested in a well 2 Å or more away, and relaxed up to six of those paths. r²SCAN ran up to four of the lowest. From r²SCAN's start, another learned potential then made bands to up to 32 points around the guest, and r²SCAN ran up to three of the lowest. Where r²SCAN met a lower start, both searches proposed again from there, for up to six rounds in all. r²SCAN's lowest band from the last start that moves the guest 1.8 Å or more is given, with any that ends in a well preferred.", "definitions": "The solution energy is the cell's with the guest, less the host's and that of an atom of the guest's element. Where the host relaxed to a lower state once the guest was taken out, that state is the reference (host_settled_by_eV). The barrier is the path's top over its start, and the top over the element is the sum of those two. Any settling of the glass along the path counts in its top and end. An element's reference is its crystal, relaxed in each functional: body-centred cubic Li. A rate is (kT/h) exp(−barrier/kT), with that prefactor assumed, for a guest that is already at the start. It ignores the hop back, and so is no rate of diffusion. Neighbours lie within 0.45 Å of the sum of the two covalent radii. Charges and volumes are Bader's, and are null where the program warned of unstable basins at or beside the guest, and for Be, whose charges proved erratic. Moments are Hirshfeld's, and in a host that is otherwise no magnet a small one on the cell alone may be an artefact. atoms_near lists those within 3.6 Å of the guest, by their x, y and z from it in Å. band is at the one k-point, and gives each image's distance of the guest from its start in Å, and its energy in eV. Of the other bands, an unfinished one was usually stopped as too high, so its top is no saddle, and one to no well ends under 0.05 eV below its top. band's_warnings are the program's own codes. estimated_change_at_a_relaxed_volume_eV comes from the pressures and the bulk modulus, and isn't included in any value.", "lab_check": "This missed its check. In 16 scored cases in glasses of metals alone, the main method's mean barrier was on average 48% from the measured activation energy of diffusion (Hahn et al., 1987; Dörner and Mehrer, 1991; Sharma et al., 1994; Faupel et al., 2003; Rigoni et al., 2024), and too low in all, where our mark was 20%. So these single hops' barriers and rates shouldn't be taken for those of long-range diffusion. Changes between guests in one glass were off by a mean of 0.18 eV, or 65% of their measured size, and 8 of the 8 over 0.3 eV had the right sign. Ag's mean barrier in CuZr was 32% over a doubtful measurement that we had set aside beforehand. No solution energy was checked.", "known_errors": "Sites differ, so in nitrides and carbides a case's mean solution energy has a standard error of about 0.24 eV (34% of its typical size), and its mean barrier one of 0.23 eV (18%). In other hosts those are 0.16 eV (26%) and 0.18 eV (16%). A missed path leaves a barrier too high, and a missed site leaves a solution energy too high and usually its barrier too low. A settling of the glass that no run exposed counts as binding, and leaves a solution energy too low. The later rounds of the search lowered the first round's top by over 0.1 eV in 161 of 791 voids. In 5% of hops the motion across the top is chiefly the host's, so the barrier of the guest's own step may differ. In 15 cases, a search twice as hard from another seed moved 90 solution energies by a mean of 0.24 eV (31% of their mean size): 22 down and 14 up by over 0.1 eV, and at worst by 2.0. It moved 88 barriers by a mean of 0.29 eV (22% of their mean size): 22 down and 24 up by over 0.1 eV, and at worst by 2.5. It moved those 15 cases' mean barriers by a mean of 0.16 eV (12% of their mean size). Going from the one k-point to the mesh moved 1309 barriers of voids and vacancies by a mean of 0.05 eV (5% of their mean size), and a 3×3×3 mesh then moved 16 voids' barriers by a mean of 0.02 eV (1% of their mean size). VASP's r²SCAN, on the same structures, differed from 23 barriers by a mean of 0.005 eV (0.5% of their mean size). The test of a top's order left 13 voids' barriers unchanged, 12 of them in metallic glasses. Three more, in trial cells of nitrides, gave no comparison, as the repeat found a lower start. No larger cell was tried.", "the_host": {"cells": "3 periodic cells with no surface, chosen from four or five for a low energy and no strong Bragg peak, though so small a cell can be partly ordered or demixed. Learned potentials quenched them from the melt (NEP89, under 1 GPa, at about 2 K/ps; PET-MAD-S 1.6 at about 50 K/ps). The learned PET-MAD-S 1.6 annealed each briefly and kept whichever of 550 or more local disturbances, swaps of unlike atoms among them, lowered it, and r²SCAN relaxed it to about zero stress. Such a glass can still settle further, and a deposited film can be more porous, less pure or crystalline.", "atoms_in_a_cell": {"Cu": 50, "Ta": 50}, "in_r²SCAN_without_spin": {"density_g_cm3": 13.54, "one_cell's_rough_bulk_modulus_GPa": 190, "states_at_the_Fermi_level_per_eV_and_atom": 0.66}}, "over_the_voids": {"solution_energy_eV": {"count": 6, "mean": {"r²SCAN": 0.58, "PBEsol": 0.57, "RPBE": 0.56}, "r²SCAN's_range": [0.08, 0.99], "r²SCAN's_standard_error": 0.16, "methods'_agreement_beyond_0.05_eV": {"on_each_member's_sign": {"agree": 5, "disagree": 0, "too_close_to_tell": 1}, "on_each_pair's_order": {"agree": 11, "disagree": 0, "too_close_to_tell": 4}}}, "barrier_eV": {"count": 6, "mean": {"r²SCAN": 0.92, "PBEsol": 0.91, "RPBE": 0.83}, "r²SCAN's_range": [0.59, 1.22], "r²SCAN's_standard_error": 0.11, "methods'_agreement_beyond_0.05_eV": {"on_each_member's_sign": {"agree": 6, "disagree": 0}, "on_each_pair's_order": {"agree": 10, "disagree": 0, "too_close_to_tell": 5}}}, "top_over_the_element_eV": {"count": 6, "mean": {"r²SCAN": 1.5, "PBEsol": 1.48, "RPBE": 1.39}, "r²SCAN's_range": [1.1, 2.06], "r²SCAN's_standard_error": 0.17, "methods'_agreement_beyond_0.05_eV": {"on_each_member's_sign": {"agree": 6, "disagree": 0}, "on_each_pair's_order": {"agree": 13, "disagree": 1, "too_close_to_tell": 1}}}}, "voids": [{"cell": 1, "solution_energy_eV": {"r²SCAN": 0.85, "PBEsol": 0.85, "RPBE": 0.82}, "barrier_eV": {"r²SCAN": 1.22, "PBEsol": 1.15, "RPBE": 0.88}, "top_over_the_element_eV": {"r²SCAN": 2.06, "PBEsol": 2.0, "RPBE": 1.69}, "end_over_start_eV": {"r²SCAN": -0.08, "PBEsol": -0.08, "RPBE": -0.12}, "log10_of_the_hop's_rate_per_s": {"100 °C": {"r²SCAN": -3.5, "PBEsol": -2.6, "RPBE": 1.0, "spread": 4.5}, "400 °C": {"r²SCAN": 4.0, "PBEsol": 4.5, "RPBE": 6.6, "spread": 2.6}}, "in_r²SCAN": {"start's_distance_from_the_void_Å": 0.8, "at_the_start": {"neighbours": {"Cu": {"count": 6, "shortest_Å": 2.13, "mean_Å": 2.36}, "Ta": {"count": 5, "shortest_Å": 2.57, "mean_Å": 2.93}}, "charge_e": 0.8, "volume_Å³": 2.6, "moment_μB": 0.0, "atoms_near": "Cu -0.09 0.26 2.11; Cu 2.05 0.56 0.16; Cu -1.50 -0.25 -1.59; Cu -1.52 1.65 0.34; Ta 0.06 -2.36 -1.01; Cu -0.96 -2.02 1.39; Ta 1.20 0.18 -2.47; Cu -0.18 2.43 -1.33; Ta -2.85 -0.37 0.85; Ta 2.08 -1.73 1.63; Ta 0.73 2.78 1.31; Cu 2.59 -1.52 -1.06; Cu 2.34 0.92 2.47"}, "host_atoms_displaced_over_1_Å_at_the_start": {}, "rise_in_the_cell's_pressure_on_insertion_GPa": 1.27, "estimated_change_at_a_relaxed_volume_eV": {"solution_energy": -0.04, "barrier": -0.05}, "at_the_top": {"neighbours": {"Cu": {"count": 7, "shortest_Å": 2.12, "mean_Å": 2.42}, "Ta": {"count": 2, "shortest_Å": 2.48, "mean_Å": 2.61}}, "charge_e": 0.8, "volume_Å³": 2.7, "moment_μB": 0.0, "atoms_near": "Cu 0.13 -1.84 1.05; Cu -1.26 1.71 -0.34; Cu 1.51 1.53 -0.40; Cu -2.05 0.15 1.19; Ta 0.51 -1.58 -1.84; Cu -2.02 -1.65 -0.57; Cu -1.41 0.19 -2.26; Cu 2.63 -0.70 -0.29; Ta 0.01 1.43 2.33; Cu 2.73 0.71 1.64; Cu -0.92 -1.15 2.98; Cu 2.48 0.61 -2.34; Ta 0.28 2.37 -2.55; Cu 0.09 3.51 -0.01; Cu 1.51 -0.67 3.11"}, "moving_most_across_the_top": "the guest", "at_the_end": {"neighbours": {"Cu": {"count": 7, "shortest_Å": 2.18, "mean_Å": 2.34}, "Ta": {"count": 3, "shortest_Å": 2.85, "mean_Å": 2.91}}, "charge_e": 0.81, "volume_Å³": 2.7, "moment_μB": 0.0}, "jump_Å": 2.47, "neighbours_left_behind": 7, "other_atoms_that_moved_over_1_Å": ["Cu 1.8"], "band": [[0.0, 0.0], [0.7, 0.19], [1.4, 0.44], [1.9, 1.02], [1.8, 1.15], [1.8, 1.02], [1.9, 0.57], [2.2, 0.09], [2.5, -0.09]], "other_bands'_tops_eV": ["1.17", "1.23", "1.39 (unfinished)", "1.43 (unfinished)", "1.45 (unfinished)"], "moved_with_spin": false, "rise_in_the_cell's_pressure_from_start_to_top_GPa": 0.69}}, {"cell": 1, "solution_energy_eV": {"r²SCAN": 0.99, "PBEsol": 0.91, "RPBE": 0.84}, "barrier_eV": {"r²SCAN": 0.95, "PBEsol": 0.95, "RPBE": 0.89}, "top_over_the_element_eV": {"r²SCAN": 1.95, "PBEsol": 1.87, "RPBE": 1.73}, "end_over_start_eV": {"r²SCAN": 0.87, "PBEsol": 0.87, "RPBE": 0.86}, "log10_of_the_hop's_rate_per_s": {"100 °C": {"r²SCAN": 0.0, "PBEsol": 0.0, "RPBE": 0.9, "spread": 0.9}, "400 °C": {"r²SCAN": 6.0, "PBEsol": 6.0, "RPBE": 6.5, "spread": 0.5}}, "in_r²SCAN": {"start's_distance_from_the_void_Å": 0.7, "at_the_start": {"neighbours": {"Cu": {"count": 5, "shortest_Å": 2.31, "mean_Å": 2.48}, "Ta": {"count": 6, "shortest_Å": 2.41, "mean_Å": 2.79}}, "charge_e": 0.81, "volume_Å³": 2.7, "moment_μB": 0.0, "atoms_near": "Cu 0.33 2.23 -0.52; Cu -1.73 1.02 -1.15; Ta 1.65 -1.71 -0.41; Cu 0.72 -1.05 2.05; Ta -1.09 1.31 1.92; Cu 0.56 0.75 -2.47; Cu 2.39 0.94 -0.95; Ta -0.78 -1.56 -2.18; Ta -2.65 -0.89 0.52; Ta 1.84 1.35 1.92; Ta -0.63 -3.09 0.35"}, "host_atoms_displaced_over_1_Å_at_the_start": {}, "rise_in_the_cell's_pressure_on_insertion_GPa": 1.33, "estimated_change_at_a_relaxed_volume_eV": {"solution_energy": -0.04, "barrier": -0.01}, "at_the_top": {"neighbours": {"Cu": {"count": 2, "shortest_Å": 2.18, "mean_Å": 2.6}, "Ta": {"count": 9, "shortest_Å": 2.34, "mean_Å": 2.87}}, "charge_e": 0.79, "volume_Å³": 2.7, "moment_μB": 0.0, "atoms_near": "Cu 1.61 0.53 1.37; Ta -2.20 0.71 -0.30; Ta 0.33 -2.18 -0.93; Ta 2.11 0.53 -1.28; Ta -1.07 0.16 2.36; Ta -0.33 2.69 0.97; Cu 0.01 -2.33 1.91; Ta -0.02 -0.06 -3.02; Cu -0.90 2.37 -1.92; Ta 2.57 -1.81 1.12; Ta -2.47 -2.16 0.63; Ta -2.23 -1.50 -2.07"}, "moving_most_across_the_top": "the guest", "at_the_end": {"neighbours": {"Cu": {"count": 2, "shortest_Å": 2.21, "mean_Å": 2.34}, "Ta": {"count": 8, "shortest_Å": 2.36, "mean_Å": 2.82}}, "charge_e": 0.79, "volume_Å³": 2.7, "moment_μB": 0.0}, "jump_Å": 2.49, "neighbours_left_behind": 5, "other_atoms_that_moved_over_1_Å": ["Ta 1.0"], "band": [[0.0, 0.0], [0.4, 0.09], [0.8, 0.25], [1.4, 0.72], [1.9, 0.96], [2.1, 0.93], [2.5, 0.87]], "other_bands'_tops_eV": ["0.96", "1.33 (unfinished)", "1.43 (unfinished)", "1.68 (unfinished)", "1.70 (unfinished)"], "moved_with_spin": false, "rise_in_the_cell's_pressure_from_start_to_top_GPa": 0.18}}, {"cell": 2, "solution_energy_eV": {"r²SCAN": 0.08, "PBEsol": 0.05, "RPBE": 0.03}, "barrier_eV": {"r²SCAN": 1.18, "PBEsol": 1.17, "RPBE": 1.14}, "top_over_the_element_eV": {"r²SCAN": 1.26, "PBEsol": 1.22, "RPBE": 1.16}, "end_over_start_eV": {"r²SCAN": 0.56, "PBEsol": 0.58, "RPBE": 0.57}, "log10_of_the_hop's_rate_per_s": {"100 °C": {"r²SCAN": -3.0, "PBEsol": -2.9, "RPBE": -2.5, "spread": 0.5}, "400 °C": {"r²SCAN": 4.3, "PBEsol": 4.4, "RPBE": 4.6, "spread": 0.3}}, "in_r²SCAN": {"start's_distance_from_the_void_Å": 0.6, "at_the_start": {"neighbours": {"Cu": {"count": 11, "shortest_Å": 2.23, "mean_Å": 2.57}, "Ta": {"count": 1, "shortest_Å": 3.4, "mean_Å": 3.4}}, "charge_e": 0.83, "volume_Å³": 2.9, "moment_μB": 0.0, "atoms_near": "Cu 0.28 2.06 -0.82; Cu -0.65 -1.68 -1.42; Cu 0.21 -0.94 2.09; Cu -2.22 0.39 -0.99; Cu -2.06 -0.31 1.38; Cu 2.50 0.04 -0.12; Cu 1.30 -2.18 0.15; Cu 1.49 1.32 1.63; Cu -0.72 1.60 2.24; Cu -0.73 0.35 -2.86; Cu 1.74 0.80 -2.36; Ta -1.16 -3.02 1.06; Ta -2.30 2.65 0.41"}, "host_atoms_displaced_over_1_Å_at_the_start": {"Cu": 2}, "rise_in_the_cell's_pressure_on_insertion_GPa": 1.26, "estimated_change_at_a_relaxed_volume_eV": {"solution_energy": -0.04, "barrier": -0.01}, "at_the_top": {"neighbours": {"Cu": {"count": 7, "shortest_Å": 2.07, "mean_Å": 2.37}, "Ta": {"count": 4, "shortest_Å": 3.01, "mean_Å": 3.13}}, "charge_e": 0.81, "volume_Å³": 2.7, "moment_μB": 0.0, "atoms_near": "Cu -1.04 0.63 1.68; Cu 0.66 0.36 -2.01; Cu 0.91 -1.96 -0.20; Cu -1.10 1.82 -0.91; Cu 0.95 -0.91 2.02; Cu 1.39 2.24 -0.55; Cu 1.74 1.39 1.71; Ta -2.73 -0.45 -1.17; Ta 3.03 -0.41 0.17; Ta -1.82 -2.57 0.58; Ta -0.60 -1.74 -2.67; Cu -0.18 3.17 1.21; Cu -2.76 1.94 0.90"}, "moving_most_across_the_top": "Cu, 2.1 Å from the guest", "at_the_end": {"neighbours": {"Cu": {"count": 6, "shortest_Å": 2.28, "mean_Å": 2.45}, "Ta": {"count": 4, "shortest_Å": 2.74, "mean_Å": 2.98}}, "charge_e": 0.83, "volume_Å³": 3.0, "moment_μB": 0.0}, "jump_Å": 2.17, "neighbours_left_behind": 7, "other_atoms_that_moved_over_1_Å": ["Cu 2.4"], "band": [[0.0, 0.0], [0.6, 0.17], [1.4, 0.44], [1.9, 0.63], [2.2, 0.97], [2.4, 1.18], [2.4, 1.03], [2.3, 0.74], [2.2, 0.6]], "other_bands'_tops_eV": ["1.19", "1.21", "1.25", "1.62 (unfinished)", "1.66 (unfinished)"], "moved_with_spin": false, "rise_in_the_cell's_pressure_from_start_to_top_GPa": 0.1}}, {"cell": 2, "solution_energy_eV": {"r²SCAN": 0.86, "PBEsol": 0.84, "RPBE": 0.86}, "barrier_eV": {"r²SCAN": 0.59, "PBEsol": 0.61, "RPBE": 0.58}, "top_over_the_element_eV": {"r²SCAN": 1.45, "PBEsol": 1.45, "RPBE": 1.44}, "end_over_start_eV": {"r²SCAN": 0.11, "PBEsol": 0.14, "RPBE": 0.15}, "log10_of_the_hop's_rate_per_s": {"100 °C": {"r²SCAN": 4.9, "PBEsol": 4.7, "RPBE": 5.0, "spread": 0.3}, "400 °C": {"r²SCAN": 8.7, "PBEsol": 8.6, "RPBE": 8.8, "spread": 0.2}}, "in_r²SCAN": {"start's_distance_from_the_void_Å": 2.9, "at_the_start": {"neighbours": {"Cu": {"count": 5, "shortest_Å": 2.14, "mean_Å": 2.38}, "Ta": {"count": 6, "shortest_Å": 2.43, "mean_Å": 2.88}}, "charge_e": 0.8, "volume_Å³": 2.6, "moment_μB": 0.0, "atoms_near": "Cu -0.61 2.01 0.41; Cu 2.07 -0.82 -0.34; Cu 1.01 0.80 1.88; Cu -1.63 -0.29 -1.74; Ta -0.91 -2.22 0.41; Ta 1.07 0.42 -2.42; Cu 0.37 -2.04 -1.94; Ta -2.65 0.51 0.92; Ta 2.17 1.94 -0.29; Ta -0.84 -0.77 2.95; Ta 1.44 -2.21 1.83"}, "host_atoms_displaced_over_1_Å_at_the_start": {}, "rise_in_the_cell's_pressure_on_insertion_GPa": 1.2, "estimated_change_at_a_relaxed_volume_eV": {"solution_energy": -0.04, "barrier": -0.01}, "at_the_top": {"neighbours": {"Cu": {"count": 3, "shortest_Å": 2.09, "mean_Å": 2.37}, "Ta": {"count": 8, "shortest_Å": 2.39, "mean_Å": 2.98}}, "charge_e": 0.81, "volume_Å³": 2.8, "moment_μB": 0.0, "atoms_near": "Cu 0.31 0.67 -1.95; Cu 1.59 -0.55 1.32; Ta -2.31 -0.48 0.37; Ta 1.24 2.37 1.01; Cu -1.15 -1.28 -2.32; Ta -1.00 1.01 2.53; Ta 2.70 0.77 -0.82; Ta -0.38 -2.95 -0.21; Ta -0.41 -1.83 2.41; Cu 2.32 -1.90 -0.88; Cu 0.21 2.92 -1.38; Ta -1.95 2.72 0.39; Ta -2.06 1.42 -2.27"}, "moving_most_across_the_top": "the guest", "at_the_end": {"neighbours": {"Cu": {"count": 3, "shortest_Å": 2.13, "mean_Å": 2.33}, "Ta": {"count": 7, "shortest_Å": 2.64, "mean_Å": 2.86}}, "charge_e": 0.81, "volume_Å³": 2.8, "moment_μB": 0.0}, "jump_Å": 2.03, "neighbours_left_behind": 6, "other_atoms_that_moved_over_1_Å": ["Cu 2.2"], "band": [[0.0, 0.0], [0.2, 0.3], [0.5, 0.48], [1.3, 0.59], [1.9, 0.53], [2.2, 0.43], [2.2, 0.31], [2.0, 0.13]], "other_bands'_tops_eV": ["0.59", "1.23 (unfinished)", "1.24 (unfinished)", "1.27 (unfinished)", "1.55 (unfinished)"], "moved_with_spin": false, "rise_in_the_cell's_pressure_from_start_to_top_GPa": 0.22}}, {"cell": 3, "solution_energy_eV": {"r²SCAN": 0.55, "PBEsol": 0.61, "RPBE": 0.75}, "barrier_eV": {"r²SCAN": 0.64, "PBEsol": 0.65, "RPBE": 0.58}, "top_over_the_element_eV": {"r²SCAN": 1.18, "PBEsol": 1.27, "RPBE": 1.33}, "end_over_start_eV": {"r²SCAN": 0.58, "PBEsol": 0.58, "RPBE": 0.54}, "log10_of_the_hop's_rate_per_s": {"100 °C": {"r²SCAN": 4.3, "PBEsol": 4.1, "RPBE": 5.1, "spread": 1.0}, "400 °C": {"r²SCAN": 8.4, "PBEsol": 8.2, "RPBE": 8.8, "spread": 0.6}}, "in_r²SCAN": {"start's_distance_from_the_void_Å": 2.6, "at_the_start": {"neighbours": {"Cu": {"count": 6, "shortest_Å": 2.2, "mean_Å": 2.51}, "Ta": {"count": 4, "shortest_Å": 2.54, "mean_Å": 2.8}}, "charge_e": 0.81, "volume_Å³": 2.8, "moment_μB": 0.0, "atoms_near": "Cu -2.02 -0.73 0.50; Cu 1.64 -1.47 -0.12; Cu 1.74 0.60 1.57; Cu 0.60 -0.57 -2.31; Ta -0.94 1.78 -1.55; Ta -0.36 -1.10 2.55; Cu -0.30 -2.85 0.42; Cu -1.26 -1.91 -1.79; Ta 2.41 1.40 -0.84; Ta -0.87 1.73 2.23; Cu -0.60 3.39 0.38; Ta -3.09 1.72 0.56"}, "host_atoms_displaced_over_1_Å_at_the_start": {"Cu": 3}, "rise_in_the_cell's_pressure_on_insertion_GPa": 1.34, "estimated_change_at_a_relaxed_volume_eV": {"solution_energy": -0.04, "barrier": -0.02}, "at_the_top": {"neighbours": {"Cu": {"count": 5, "shortest_Å": 2.11, "mean_Å": 2.23}, "Ta": {"count": 4, "shortest_Å": 2.73, "mean_Å": 3.03}}, "charge_e": 0.81, "volume_Å³": 2.7, "moment_μB": 0.0, "atoms_near": "Cu -1.66 0.78 1.05; Cu 2.14 -0.02 0.18; Cu -0.94 -0.76 -1.84; Cu 0.59 -1.96 0.92; Cu 1.15 0.40 -2.13; Ta -0.35 2.53 -0.96; Ta 0.04 0.07 2.89; Cu -1.17 -2.86 -0.58; Ta 1.52 -2.27 -1.66; Cu -2.93 -1.38 -0.38; Ta -2.81 1.09 -1.28; Cu 2.11 1.81 1.90; Ta -2.28 -1.62 2.20"}, "moving_most_across_the_top": "the guest", "at_the_end": {"neighbours": {"Cu": {"count": 7, "shortest_Å": 2.11, "mean_Å": 2.42}, "Ta": {"count": 5, "shortest_Å": 2.9, "mean_Å": 3.03}}, "charge_e": 0.81, "volume_Å³": 2.7, "moment_μB": 0.0}, "jump_Å": 1.89, "neighbours_left_behind": 3, "other_atoms_that_moved_over_1_Å": [], "band": [[0.0, 0.0], [0.2, 0.07], [0.5, 0.29], [1.0, 0.59], [1.3, 0.63], [1.6, 0.59], [1.9, 0.56]], "other_bands'_tops_eV": ["0.83", "1.15", "1.28", "1.31", "1.41", "1.19 (to no well)"], "moved_with_spin": false, "rise_in_the_cell's_pressure_from_start_to_top_GPa": 0.26}}, {"cell": 3, "took_the_site_of_a_host_atom": "Cu", "solution_energy_eV": {"r²SCAN": 0.13, "PBEsol": 0.14, "RPBE": 0.07}, "barrier_eV": {"r²SCAN": 0.97, "PBEsol": 0.93, "RPBE": 0.9}, "top_over_the_element_eV": {"r²SCAN": 1.1, "PBEsol": 1.07, "RPBE": 0.97}, "end_over_start_eV": {"r²SCAN": -0.22, "PBEsol": -0.2, "RPBE": -0.17}, "log10_of_the_hop's_rate_per_s": {"100 °C": {"r²SCAN": -0.2, "PBEsol": 0.3, "RPBE": 0.8, "spread": 1.0}, "400 °C": {"r²SCAN": 5.9, "PBEsol": 6.2, "RPBE": 6.4, "spread": 0.5}}, "in_r²SCAN": {"start's_distance_from_the_void_Å": 5.4, "at_the_start": {"neighbours": {"Cu": {"count": 9, "shortest_Å": 2.34, "mean_Å": 2.47}, "Ta": {"count": 3, "shortest_Å": 2.94, "mean_Å": 3.1}}, "charge_e": 0.83, "volume_Å³": 2.8, "moment_μB": 0.0, "atoms_near": "Cu -0.87 -0.30 2.16; Cu 1.70 0.17 -1.64; Cu 0.53 2.11 -1.00; Cu -1.33 0.27 -2.02; Cu -0.50 -2.29 0.64; Cu -2.41 -0.49 0.26; Cu -0.11 1.97 1.60; Cu -0.31 -1.89 -1.78; Cu 1.87 -1.83 -0.26; Ta 2.51 1.04 1.13; Ta 1.44 -1.46 2.32; Ta -2.01 2.47 -0.67; Cu -2.50 1.46 1.89"}, "host_atoms_displaced_over_1_Å_at_the_start": {"Cu": 6}, "rise_in_the_cell's_pressure_on_insertion_GPa": 1.3, "estimated_change_at_a_relaxed_volume_eV": {"solution_energy": -0.04, "barrier": -0.01}, "at_the_top": {"neighbours": {"Cu": {"count": 6, "shortest_Å": 2.13, "mean_Å": 2.32}, "Ta": {"count": 3, "shortest_Å": 2.63, "mean_Å": 2.78}}, "charge_e": 0.81, "volume_Å³": 2.7, "moment_μB": 0.0, "atoms_near": "Cu -0.59 0.10 -2.05; Cu 0.73 1.69 1.24; Cu -0.74 -0.05 2.12; Cu -0.36 -2.20 -0.41; Cu 1.26 1.46 -1.47; Ta 1.87 -1.31 1.31; Cu 1.97 -0.93 -1.50; Ta -2.78 0.21 -0.59; Ta -1.03 2.56 -0.75; Cu -1.32 -2.35 1.99; Ta -2.44 1.93 1.58; Cu -2.21 -1.90 -2.06"}, "moving_most_across_the_top": "the guest", "at_the_end": {"neighbours": {"Cu": {"count": 9, "shortest_Å": 2.26, "mean_Å": 2.51}, "Ta": {"count": 3, "shortest_Å": 2.88, "mean_Å": 3.11}}, "charge_e": 0.83, "volume_Å³": 2.9, "moment_μB": 0.0}, "jump_Å": 2.33, "neighbours_left_behind": 6, "other_atoms_that_moved_over_1_Å": ["Cu 2.4"], "band": [[0.0, 0.0], [0.3, 0.14], [0.9, 0.54], [1.6, 0.77], [2.1, 0.84], [2.4, 0.97], [2.5, 0.86], [2.3, 0.76], [2.3, 0.38], [2.3, -0.06], [2.3, -0.2]], "other_bands'_tops_eV": ["1.52", "1.22 (unfinished)", "1.56 (unfinished)", "1.72 (unfinished)", "1.78 (unfinished)"], "moved_with_spin": false, "rise_in_the_cell's_pressure_from_start_to_top_GPa": 0.09}}], "run_times": ["a search for paths on the learned potential PET-MAD-S 1.6 (101 atoms): 4,303 s on 16 vCPUs (AMD EPYC).", "r²SCAN relaxations and elastic bands in our DFT code, for a guest in a void, 14 runs (101 atoms): 45 to 133 s each on one H100.", "searches for saddles and their ends with a learned potential, and not DFT, 7 runs (101 atoms): 48 to 163 s each on one shared H100.", "searches for lower electronic states, and single points in r²SCAN, PBEsol and RPBE, in our DFT code, 7 runs (100 to 101 atoms): 58 to 183 s each on one H100.", "a search for paths on the learned potential PET-MAD-S 1.6 (101 atoms): 1,535 s on 4 vCPUs (AMD EPYC).", "r²SCAN relaxation of an element's crystal in our DFT code (1 atoms): 8 s on 8 vCPUs (AMD EPYC).", "PBEsol relaxation of an element's crystal in our DFT code (1 atoms): 7 s on 8 vCPUs (AMD EPYC).", "RPBE relaxation of an element's crystal in our DFT code (1 atoms): 6 s on 8 vCPUs (AMD EPYC).", "searches for lower electronic states, and single points in r²SCAN, PBEsol and RPBE, in our DFT code, 2 runs (100 atoms): 49 to 52 s each on one H200."]}